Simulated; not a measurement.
{"formula": "Mn3Cr2Te8", "space_group": "P-3m1", "property": "orbital make-up of the electronic states", "method": {"name": "r²SCAN+rVV10, with Löwdin's projections of the states", "program": "our DFT code", "known_error": "In our tests on 61 crystals, our DFT code and VASP agreed within 0.05 eV on a centre and 1 point on a share nine times in ten, but another choice of orbitals often changes a share by 10 to 60% of itself, and typically moves a centre by 0.1 eV, or by 0.3 for an early metal's d and 0.7 for a metal's p."}, "notes": ["Our DFT code projects the states on free atoms' orbitals, made orthogonal by Löwdin's method, and our own script averages over energy, so counts and shares are approximate.", "A shell's centre is the mean energy of the middle 80% of its filled states, over all its element's atoms, and its marks are the means around their 10% and 90% points. Its count includes its share of the bonds, so a formally empty shell has one too.", "Energies are from the Fermi level, and states are counted down to −12 eV, or −17 for Cr 3d, Te 5s and Te 5p. A shell may have gaps between its marks, so its centre is a mean and needn't be a level. Weight in a distant band can pull a mark far out, and the centre too.", "Densities of states are of both spins, and are converged to about 5%, except beside narrow peaks and in dips. Those at the Fermi level are averaged over about 0.1 eV, so beside a steep edge they take in its tail.", "The rest of the states lies in shells that aren't named, such as most elements' outer s, or in no orbital, as between the atoms. Most metals' empty p shells aren't projected on, so their neighbours' counts and shares take in part of that weight.", "These states are calculated without spin–orbit coupling, which would split Te 5p.", "The remaining notes are on the crystal's structure and ground state.", "r²SCAN+rVV10 can give a metal moments that are too large, or that the real one lacks, and can choose the wrong order."], "structure": {"cell": {"a": 7.948, "c": 6.199}, "sites": [["Mn", "3e", 0.5, 0, 0], ["Cr", "1a", 0, 0, 0], ["Cr", "1b", 0, 0, 0.5], ["Te", "2d", "1/3", "2/3", 0.2356], ["Te", "6i", 0.1654, 0.8346, 0.7499]], "relaxed_in": "r²SCAN+rVV10", "starting_structure": "a calculated one, made by putting other elements into a structure from the Materials Project or the Crystallography Open Database and relaxing it with the learned potential PET-OMat"}, "values": {"filled_shells": {"Mn 3d": {"electrons_per_atom": 5.5, "centre_eV": -3.5, "lower_mark_eV": -4.6, "upper_mark_eV": -1.8}, "Cr 3d": {"electrons_per_atom": 4.9, "centre_eV": -2.22, "lower_mark_eV": -4.4, "upper_mark_eV": -0.9}, "Te 5s": {"electrons_per_atom": 1.9, "centre_eV": -11.31, "lower_mark_eV": -12.2, "upper_mark_eV": -8.3}, "Te 5p": {"electrons_per_atom": 4.5, "centre_eV": -2.91, "lower_mark_eV": -5.0, "upper_mark_eV": -0.9}}, "states_at_the_fermi_level_per_eV_per_atom": 0.39, "mean_states_per_eV_per_atom_in_ranges_from_the_fermi_level": {"−1.5 to 0 eV": 0.58, "−0.3 to 0 eV": 0.41, "0 to 0.3 eV": 0.3, "0 to 1.5 eV": 0.48}, "shares_at_the_fermi_level_percent": {"Te 5p": 69, "Cr 3d": 12, "Mn 3d": 11, "Te 5s": 2, "the rest": 5}, "states_at_the_fermi_level_per_eV_per_atom_of_its_element": {"Mn 3d": 0.19, "Cr 3d": 0.31, "Te 5s": 0.011, "Te 5p": 0.44}}, "ground_state": {"method": "r²SCAN+rVV10", "program": "our DFT code", "energy_above_hull_meV_per_atom": 10, "magnetic_order": "ferromagnetic"}, "notes_on_the_results": {"notes": ["Within 1.5 eV of the Fermi level the density of states, per eV and atom and averaged over about 0.1 eV, is highest (1.08) at the lower end of that range. Within 1.5 eV of the Fermi level it is lowest (0.22) at +0.60 eV."]}, "run_times": {"this_property": ["Our DFT code, r²SCAN+rVV10 single point with density of states (13 atoms, 150 k-points, 1,100-point k-mesh for the density of states, spin-polarised): 91 s on 16 vCPUs (AMD EPYC)."]}}